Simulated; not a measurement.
{"formula": "Cs2PaAt6", "space_group": "Fm-3m", "property": "relaxed structure and formation energy", "method": {"name": "r²SCAN+rVV10", "program": "dft", "known_error": "On compounds of Pa to Cm in our tests, with or without rVV10, it missed over 50 measured formation enthalpies by 0.07 to 0.08 eV per atom and 147 volumes by 2.2% on average."}, "notes": ["A learned potential took the relaxation's first steps, and DFT finished it. No distortion of lower symmetry was looked for, except any that an order of spins or orbitals brings, so the crystal may be unstable against one.", "The values with spin–orbit coupling rest on a further run, with no atom moved and the spins started along c. All the others leave it out. With Pa to Cm we haven't tested the coupling's effect on the formation energy against measurement, and it can differ much between functionals and between programs.", "The hull is built from a list of measured and predicted phases of these elements, in the same method. Most of those were relaxed by a learned potential and then loosely by DFT, which in a few left the potential's cell as it was.", "Our list of phases has no other structure of this formula, so none was compared.", "Nearly all the compounds of At from which the hull is built are copies of like elements' compounds, so a missing competing phase is likelier than usual.", "Few compounds of Pa have been made, so a missing competing phase is likelier than usual.", "Spin–orbit coupling, left out unless a result names it, is strong in At. In our r²SCAN tests it raised four astatides' formation energies by 0.2 eV per At atom, lowered KAtF₄'s by as much, and narrowed the astatides' gaps by up to 0.9 eV.", "A partly filled 5f shell has several states in r²SCAN, and a calculation can end in one that is up to 0.1 eV per atom above the lowest, with another gap and another ranking of the magnetic orders.", "The moments on protactinium are the spins alone, without the orbital moment, which opposes the spin and is usually as large or larger. The real moments on protactinium, and their order, may be quite different, or they may vanish.", "Its gap is called direct or indirect in the zone of the magnetic cell, which is twice as large as the crystal's primitive cell and folds its bands.", "With moments on an open 5f shell, the gap in r²SCAN+rVV10 was typically one to two thirds of HSE06's in our tests, both without spin–orbit coupling, which may narrow them.", "With spin–orbit coupling a gap in r²SCAN+rVV10 is usually too narrow, so it needn't be nearer the real one than the gap without.", "r²SCAN+rVV10 can choose the wrong magnetic order, or give one to a crystal that really has none."], "caution": "Some of these results are doubtful; see the notes after them.", "values": {"formation_energy_eV_per_atom": -1.259, "energy_above_hull_meV_per_atom": 0, "band_gap_eV": 1.11, "gap_is_direct": true, "least_direct_gap_eV": 1.11, "density_g_per_cm3": 6.5, "volume_Å3_per_atom": 49.86, "magnetic_order": "antiferromagnetic", "kind_of_order_is_decided_in_this_method": true, "net_moment_μB_per_formula_unit": 0.0, "formation_energy_with_spin_orbit_eV_per_atom": -1.146, "band_gap_with_spin_orbit_eV": 0.92, "dimensions_of_bonding": 3, "is_polar": false, "nearest_neighbours_Å": {"Pa–At": 3.11, "Cs–At": 4.3}, "neighbours": {"Cs": "12 At at 4.30 Å [CsAt₁₂ cuboctahedron]", "Pa": "6 At at 3.11 Å [PaAt₆ octahedron]", "At": "1 Pa at 3.11 Å and 4 Cs at 4.30 Å"}, "lowest_mixture_of_other_formulas": [{"formula": "PaAt4", "space_group": "P2_1/c", "share_of_atoms": 0.556, "formation_energy_eV_per_atom": -0.83, "structure_is_by_analogy": true}, {"formula": "CsAt", "space_group": "Pm-3m", "share_of_atoms": 0.444, "formation_energy_eV_per_atom": -1.614, "structure_is_by_analogy": true}], "energy_above_that_mixture_meV_per_atom": -81}, "structure": {"cell": {"a": 12.153}, "sites": [["Cs", "8c", 0.25, 0.25, 0.25], ["Pa", "4a", 0, 0, 0], ["At", "24e", 0.2563, 0, 0]], "relaxed_in": "r²SCAN+rVV10", "before_relaxation": {"source": "a guess, made by putting other elements into another crystal's structure, with its cell estimated from like compounds, by learned potentials and a fit to DFT's volumes", "space_group": "Fm-3m", "cell": {"a": 12.338}, "sites": [["Cs", "8c", 0.25, 0.25, 0.25], ["Pa", "4a", 0, 0, 0], ["At", "24e", 0.2507, 0, 0]]}}, "notes_on_the_results": {"notes": ["The formation energy is relative to bcc Cs, tetragonal Pa and solid At₂ (a calculated form, as the solid has never been made).", "The relaxed crystal is itself among the listed phases, one built by analogy with a form of Cs₂PaI₆.", "Astatine and protactinium have no stable isotopes, so this crystal is radioactive.", "The spins lie 8.6 Å or more apart and hardly couple, so they would be paramagnetic at all but the lowest temperatures.", "Spin–orbit coupling changes the gap by at most a third, and on average narrows the direct gaps by under a third of the least one, so the bands are taken not to be inverted by it. Its band edges weren't searched for again with spin–orbit coupling, so its gap with that may be too wide."]}, "run_times": {"relaxation_and_ground_state": ["The learned potential PET-MAD, first guess at the structure, which DFT may not use (9 atoms): 17 s on 4 vCPUs (Intel Xeon).", "r²SCAN+rVV10 single point, 6 runs: from 9 s (9 atoms, 3×3×3 k-mesh, light settings) to 54 s (9 atoms, 3×3×3 k-mesh, spin-polarised) on 4 vCPUs, summing to 3.0 min.", "r²SCAN+rVV10 relaxation (9 atoms, 3×3×3 k-mesh, spin-polarised, 17 steps): 3.1 min on 4 vCPUs (AMD EPYC).", "r²SCAN+rVV10 relaxation, 3 runs (spin-polarised, 2 steps): from 25 s (9 atoms, 5×5×5 k-mesh) to 81 s (18 atoms, 54 k-points) on 16 vCPUs (Intel Xeon), summing to 2.2 min.", "r²SCAN+rVV10 single point with band energies, 3 runs (18 atoms, spin-polarised): from 38 s (8 k-points, bands at 9 k-points) to 50 s (54 k-points, bands at 9 k-points) on 16 vCPUs (Intel Xeon), summing to 2.3 min.", "r²SCAN+rVV10+SOC single point with band energies (18 atoms, 8 k-points, bands at 9 k-points): 8.5 min on 16 vCPUs (Intel Xeon).", "Together these used 3.9 vCPU-hours."]}}